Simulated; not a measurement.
{"series": "the step X–F + H₂O → X–OH + HF (X is the site's own atom), at the dangling bonds in a stack of SiO₂ on Si(001)", "what_changes": "the site", "about": "These values are gathered from the members' own records, and the series may have further members that aren't given here. A pair of members is compared in the methods that have both. The methods disagree on it if two put it in opposite orders, each by more than any stated margin, and it's otherwise too close to tell if one is within that margin. Signs are counted likewise. A percentage is null where the mean size is within the margin. Agreement between methods doesn't show that they're right.", "quantities": [{"quantity": "the barrier from the start, in eV", "methods_and_checks": ["Plane-wave PAW DFT, with waves that fade out about a cutoff of 510 eV and end at 561, the one k-point (¼, ¼, ¼) and 0.01 eV of Gaussian smearing. A learned potential proposed each route, and r²SCAN and HSE06 each relaxed its ends and its elastic band, unless a member's note says otherwise. The other hybrids are single points on HSE06's path, and the other functionals on r²SCAN's. Each member has its own lowest route, so the partner atoms can differ, as well as what the series changes. A route has a start and an end. Each is this route's own local minimum, with the reactants or the products side by side, and their lowest form can lie well under it. A site alone was relaxed once from the clean stack's structure, with no search for lower forms. Against 10 measured activation energies of H₂'s reaction with dangling bonds and of the H's loss, with zero-point terms, HSE06 was 0.35 eV off on average (16% of their size). That missed our marks, but beat predicting no change between like cases. The others' mean misses were: HISS 0.36 eV (17%), r²SCAN 0.39 eV (18%). At the Si and Ge of a channel, its barriers counted from H₂ in the gas were on average 0.33 eV too low (21%), and its energies to free an H atom 0.48 eV too high (18%). Some of the measured barriers count from H₂ dissolved in the oxide, which could move that first error by 0.1 eV (6%) either way. Those are all in Si, SiGe, SiC or SiO₂, and no other material's, passivant's or step's energy was checked."], "members": [{"member": "a dangling bond on Si, backed by three O, at H139, 3.1 Å into the amorphous SiO₂ from interface 1, Si(001) under SiO₂", "HSE06": 1.48, "HISS": 1.52, "r²SCAN": 1.46, "r²SCAN+rVV10": 1.45, "RPBE": 1.57}, {"member": "a dangling bond on Si, backed by three Si (a centre of the Pb family), at H132, 0.9 Å into the Si from interface 1, Si(001) under SiO₂", "note": "In r²SCAN another route's start, with the reactants placed otherwise, lies 0.37 eV under this one's, so the barrier from there is that much higher. In r²SCAN another route's end, with the products placed otherwise, lies 0.08 eV under this one's, so the barrier from there is that much higher.", "HSE06": 0.86, "HISS": 0.98, "r²SCAN": 0.89, "r²SCAN+rVV10": 0.89, "RPBE": 0.72}, {"member": "a dangling bond on Si, backed by three Si, at H137, 0.7 Å into the Si from interface 2, Si(001) under SiO₂", "HSE06": 1.15, "HISS": 1.27, "r²SCAN": 1.14, "r²SCAN+rVV10": 1.13, "RPBE": 1.03}, {"member": "a dangling bond on Si, backed by two Si and one O, at H133, 1.2 Å into the Si from interface 1, Si(001) under SiO₂", "note": "In HSE06 the program warned that an end may lie above its minimum, which would make the barrier from it too low.", "HSE06": 1.62, "HISS": 1.68, "r²SCAN": 1.55, "r²SCAN+rVV10": 1.51, "RPBE": 1.83}], "agreement": {"margin": 0.05, "all methods": {"on_each_member's_sign": {"agree": 4, "disagree": 0}, "on_each_pair's_order": {"agree": 6, "disagree": 0}}, "HISS against HSE06": {"on_each_member's_sign": {"agree": 4, "disagree": 0}, "on_each_pair's_order": {"agree": 6, "disagree": 0}, "mean_difference": 0.085, "mean_absolute_difference_as_percent_of_the_mean_size": 6.7, "mean_absolute_difference_in_changes_between_members_as_percent_of_their_mean_size": 11.5}, "r²SCAN against HSE06": {"on_each_member's_sign": {"agree": 4, "disagree": 0}, "on_each_pair's_order": {"agree": 6, "disagree": 0}, "mean_difference": -0.0175, "mean_absolute_difference_as_percent_of_the_mean_size": 2.5, "mean_absolute_difference_in_changes_between_members_as_percent_of_their_mean_size": 11.9}, "r²SCAN+rVV10 against HSE06": {"on_each_member's_sign": {"agree": 4, "disagree": 0}, "on_each_pair's_order": {"agree": 6, "disagree": 0}, "mean_difference": -0.0325, "mean_absolute_difference_as_percent_of_the_mean_size": 3.7, "mean_absolute_difference_in_changes_between_members_as_percent_of_their_mean_size": 16.5}, "RPBE against HSE06": {"on_each_member's_sign": {"agree": 4, "disagree": 0}, "on_each_pair's_order": {"agree": 6, "disagree": 0}, "mean_difference": 0.01, "mean_absolute_difference_as_percent_of_the_mean_size": 11.0, "mean_absolute_difference_in_changes_between_members_as_percent_of_their_mean_size": 48.3}}}, {"quantity": "the reverse barrier, in eV", "methods_and_checks": ["Plane-wave PAW DFT, with waves that fade out about a cutoff of 510 eV and end at 561, the one k-point (¼, ¼, ¼) and 0.01 eV of Gaussian smearing. A learned potential proposed each route, and r²SCAN and HSE06 each relaxed its ends and its elastic band, unless a member's note says otherwise. The other hybrids are single points on HSE06's path, and the other functionals on r²SCAN's. Each member has its own lowest route, so the partner atoms can differ, as well as what the series changes. A route has a start and an end. Each is this route's own local minimum, with the reactants or the products side by side, and their lowest form can lie well under it. A site alone was relaxed once from the clean stack's structure, with no search for lower forms. Against 10 measured activation energies of H₂'s reaction with dangling bonds and of the H's loss, with zero-point terms, HSE06 was 0.35 eV off on average (16% of their size). That missed our marks, but beat predicting no change between like cases. The others' mean misses were: HISS 0.36 eV (17%), r²SCAN 0.39 eV (18%). At the Si and Ge of a channel, its barriers counted from H₂ in the gas were on average 0.33 eV too low (21%), and its energies to free an H atom 0.48 eV too high (18%). Some of the measured barriers count from H₂ dissolved in the oxide, which could move that first error by 0.1 eV (6%) either way. Those are all in Si, SiGe, SiC or SiO₂, and no other material's, passivant's or step's energy was checked."], "members": [{"member": "a dangling bond on Si, backed by three O, at H139, 3.1 Å into the amorphous SiO₂ from interface 1, Si(001) under SiO₂", "HSE06": 1.09, "HISS": 1.11, "r²SCAN": 1.04, "r²SCAN+rVV10": 1.03, "RPBE": 1.2}, {"member": "a dangling bond on Si, backed by three Si (a centre of the Pb family), at H132, 0.9 Å into the Si from interface 1, Si(001) under SiO₂", "note": "In r²SCAN another route's start, with the reactants placed otherwise, lies 0.37 eV under this one's, so the barrier from there is that much higher. In r²SCAN another route's end, with the products placed otherwise, lies 0.08 eV under this one's, so the barrier from there is that much higher.", "HSE06": 0.83, "HISS": 0.92, "r²SCAN": 0.82, "r²SCAN+rVV10": 0.81, "RPBE": 0.77}, {"member": "a dangling bond on Si, backed by three Si, at H137, 0.7 Å into the Si from interface 2, Si(001) under SiO₂", "HSE06": 0.93, "HISS": 1.03, "r²SCAN": 0.89, "r²SCAN+rVV10": 0.88, "RPBE": 0.84}, {"member": "a dangling bond on Si, backed by two Si and one O, at H133, 1.2 Å into the Si from interface 1, Si(001) under SiO₂", "note": "In HSE06 the program warned that an end may lie above its minimum, which would make the barrier from it too low.", "HSE06": 1.13, "HISS": 1.21, "r²SCAN": 1.1, "r²SCAN+rVV10": 1.1, "RPBE": 1.08}], "agreement": {"margin": 0.05, "all methods": {"on_each_member's_sign": {"agree": 4, "disagree": 0}, "on_each_pair's_order": {"agree": 5, "disagree": 1}}, "HISS against HSE06": {"on_each_member's_sign": {"agree": 4, "disagree": 0}, "on_each_pair's_order": {"agree": 5, "disagree": 0, "too_close_to_tell": 1}, "mean_difference": 0.0725, "mean_absolute_difference_as_percent_of_the_mean_size": 7.3, "mean_absolute_difference_in_changes_between_members_as_percent_of_their_mean_size": 23.6}, "r²SCAN against HSE06": {"on_each_member's_sign": {"agree": 4, "disagree": 0}, "on_each_pair's_order": {"agree": 5, "disagree": 0, "too_close_to_tell": 1}, "mean_difference": -0.0325, "mean_absolute_difference_as_percent_of_the_mean_size": 3.3, "mean_absolute_difference_in_changes_between_members_as_percent_of_their_mean_size": 12.3}, "r²SCAN+rVV10 against HSE06": {"on_each_member's_sign": {"agree": 4, "disagree": 0}, "on_each_pair's_order": {"agree": 5, "disagree": 0, "too_close_to_tell": 1}, "mean_difference": -0.04, "mean_absolute_difference_as_percent_of_the_mean_size": 4.0, "mean_absolute_difference_in_changes_between_members_as_percent_of_their_mean_size": 13.2}, "RPBE against HSE06": {"on_each_member's_sign": {"agree": 4, "disagree": 0}, "on_each_pair's_order": {"agree": 5, "disagree": 0, "too_close_to_tell": 1}, "mean_difference": -0.0225, "mean_absolute_difference_as_percent_of_the_mean_size": 7.8, "mean_absolute_difference_in_changes_between_members_as_percent_of_their_mean_size": 57.5}}}, {"quantity": "the reaction energy, in eV", "methods_and_checks": ["Plane-wave PAW DFT, with waves that fade out about a cutoff of 510 eV and end at 561, the one k-point (¼, ¼, ¼) and 0.01 eV of Gaussian smearing. A learned potential proposed each route, and r²SCAN and HSE06 each relaxed its ends and its elastic band, unless a member's note says otherwise. The other hybrids are single points on HSE06's path, and the other functionals on r²SCAN's. Each member has its own lowest route, so the partner atoms can differ, as well as what the series changes. A route has a start and an end. Each is this route's own local minimum, with the reactants or the products side by side, and their lowest form can lie well under it. A site alone was relaxed once from the clean stack's structure, with no search for lower forms. Against 10 measured activation energies of H₂'s reaction with dangling bonds and of the H's loss, with zero-point terms, HSE06 was 0.35 eV off on average (16% of their size). That missed our marks, but beat predicting no change between like cases. The others' mean misses were: HISS 0.36 eV (17%), r²SCAN 0.39 eV (18%). At the Si and Ge of a channel, its barriers counted from H₂ in the gas were on average 0.33 eV too low (21%), and its energies to free an H atom 0.48 eV too high (18%). Some of the measured barriers count from H₂ dissolved in the oxide, which could move that first error by 0.1 eV (6%) either way. Those are all in Si, SiGe, SiC or SiO₂, and no other material's, passivant's or step's energy was checked."], "members": [{"member": "a dangling bond on Si, backed by three O, at H139, 3.1 Å into the amorphous SiO₂ from interface 1, Si(001) under SiO₂", "HSE06": 0.39, "HISS": 0.41, "r²SCAN": 0.42, "r²SCAN+rVV10": 0.42, "RPBE": 0.37}, {"member": "a dangling bond on Si, backed by three Si (a centre of the Pb family), at H132, 0.9 Å into the Si from interface 1, Si(001) under SiO₂", "note": "In r²SCAN another route's start, with the reactants placed otherwise, lies 0.37 eV under this one's, so the barrier from there is that much higher. In r²SCAN another route's end, with the products placed otherwise, lies 0.08 eV under this one's, so the barrier from there is that much higher.", "HSE06": 0.02, "HISS": 0.07, "r²SCAN": 0.07, "r²SCAN+rVV10": 0.08, "RPBE": -0.06}, {"member": "a dangling bond on Si, backed by three Si, at H137, 0.7 Å into the Si from interface 2, Si(001) under SiO₂", "HSE06": 0.21, "HISS": 0.25, "r²SCAN": 0.25, "r²SCAN+rVV10": 0.25, "RPBE": 0.19}, {"member": "a dangling bond on Si, backed by two Si and one O, at H133, 1.2 Å into the Si from interface 1, Si(001) under SiO₂", "note": "In HSE06 the program warned that an end may lie above its minimum, which would make the barrier from it too low.", "HSE06": 0.5, "HISS": 0.47, "r²SCAN": 0.44, "r²SCAN+rVV10": 0.41, "RPBE": 0.75}], "agreement": {"margin": 0.05, "all methods": {"on_each_member's_sign": {"agree": 3, "disagree": 1}, "on_each_pair's_order": {"agree": 5, "disagree": 0, "too_close_to_tell": 1}}, "HISS against HSE06": {"on_each_member's_sign": {"agree": 3, "disagree": 0, "too_close_to_tell": 1}, "on_each_pair's_order": {"agree": 6, "disagree": 0}, "mean_difference": 0.02, "mean_absolute_difference_as_percent_of_the_mean_size": 12.5, "mean_absolute_difference_in_changes_between_members_as_percent_of_their_mean_size": 16.0}, "r²SCAN against HSE06": {"on_each_member's_sign": {"agree": 3, "disagree": 0, "too_close_to_tell": 1}, "on_each_pair's_order": {"agree": 5, "disagree": 0, "too_close_to_tell": 1}, "mean_difference": 0.015, "mean_absolute_difference_as_percent_of_the_mean_size": 16.1, "mean_absolute_difference_in_changes_between_members_as_percent_of_their_mean_size": 21.0}, "r²SCAN+rVV10 against HSE06": {"on_each_member's_sign": {"agree": 3, "disagree": 0, "too_close_to_tell": 1}, "on_each_pair's_order": {"agree": 5, "disagree": 0, "too_close_to_tell": 1}, "mean_difference": 0.01, "mean_absolute_difference_as_percent_of_the_mean_size": 19.6, "mean_absolute_difference_in_changes_between_members_as_percent_of_their_mean_size": 28.4}, "RPBE against HSE06": {"on_each_member's_sign": {"agree": 3, "disagree": 0, "too_close_to_tell": 1}, "on_each_pair's_order": {"agree": 6, "disagree": 0}, "mean_difference": 0.0325, "mean_absolute_difference_as_percent_of_the_mean_size": 33.0, "mean_absolute_difference_in_changes_between_members_as_percent_of_their_mean_size": 61.1}}}, {"quantity": "the top's height over the separated reactants, with the site neutral, any molecule in the gas and any carrier at the band edge of Si, in eV", "methods_and_checks": ["Plane-wave PAW DFT, with waves that fade out about a cutoff of 510 eV and end at 561, the one k-point (¼, ¼, ¼) and 0.01 eV of Gaussian smearing. A learned potential proposed each route, and r²SCAN and HSE06 each relaxed its ends and its elastic band, unless a member's note says otherwise. The other hybrids are single points on HSE06's path, and the other functionals on r²SCAN's. Each member has its own lowest route, so the partner atoms can differ, as well as what the series changes. A route has a start and an end. Each is this route's own local minimum, with the reactants or the products side by side, and their lowest form can lie well under it. A site alone was relaxed once from the clean stack's structure, with no search for lower forms. Against 10 measured activation energies of H₂'s reaction with dangling bonds and of the H's loss, with zero-point terms, HSE06 was 0.35 eV off on average (16% of their size). That missed our marks, but beat predicting no change between like cases. The others' mean misses were: HISS 0.36 eV (17%), r²SCAN 0.39 eV (18%). At the Si and Ge of a channel, its barriers counted from H₂ in the gas were on average 0.33 eV too low (21%), and its energies to free an H atom 0.48 eV too high (18%). Some of the measured barriers count from H₂ dissolved in the oxide, which could move that first error by 0.1 eV (6%) either way. Those are all in Si, SiGe, SiC or SiO₂, and no other material's, passivant's or step's energy was checked."], "members": [{"member": "a dangling bond on Si, backed by three O, at H139, 3.1 Å into the amorphous SiO₂ from interface 1, Si(001) under SiO₂", "HSE06": 1.32, "HISS": 1.31, "r²SCAN": 1.1, "r²SCAN+rVV10": 0.9, "RPBE": 1.8}, {"member": "a dangling bond on Si, backed by three Si (a centre of the Pb family), at H132, 0.9 Å into the Si from interface 1, Si(001) under SiO₂", "note": "In r²SCAN another route's start, with the reactants placed otherwise, lies 0.37 eV under this one's, so the barrier from there is that much higher. In r²SCAN another route's end, with the products placed otherwise, lies 0.08 eV under this one's, so the barrier from there is that much higher.", "HSE06": 1.33, "HISS": 1.39, "r²SCAN": 1.09, "r²SCAN+rVV10": 0.87, "RPBE": 1.69}, {"member": "a dangling bond on Si, backed by three Si, at H137, 0.7 Å into the Si from interface 2, Si(001) under SiO₂", "HSE06": 1.12, "HISS": 1.17, "r²SCAN": 0.9, "r²SCAN+rVV10": 0.69, "RPBE": 1.41}, {"member": "a dangling bond on Si, backed by two Si and one O, at H133, 1.2 Å into the Si from interface 1, Si(001) under SiO₂", "note": "In HSE06 the program warned that an end may lie above its minimum, which would make the barrier from it too low.", "HSE06": 1.29, "HISS": 1.32, "r²SCAN": 1.08, "r²SCAN+rVV10": 0.87, "RPBE": 1.69}], "agreement": {"margin": 0.05, "all methods": {"on_each_member's_sign": {"agree": 4, "disagree": 0}, "on_each_pair's_order": {"agree": 3, "disagree": 1, "too_close_to_tell": 2}}, "HISS against HSE06": {"on_each_member's_sign": {"agree": 4, "disagree": 0}, "on_each_pair's_order": {"agree": 3, "disagree": 0, "too_close_to_tell": 3}, "mean_difference": 0.0325, "mean_absolute_difference_as_percent_of_the_mean_size": 3.0, "mean_absolute_difference_in_changes_between_members_as_percent_of_their_mean_size": 34.8}, "r²SCAN against HSE06": {"on_each_member's_sign": {"agree": 4, "disagree": 0}, "on_each_pair's_order": {"agree": 3, "disagree": 0, "too_close_to_tell": 3}, "mean_difference": -0.223, "mean_absolute_difference_as_percent_of_the_mean_size": 17.6, "mean_absolute_difference_in_changes_between_members_as_percent_of_their_mean_size": 13.6}, "r²SCAN+rVV10 against HSE06": {"on_each_member's_sign": {"agree": 4, "disagree": 0}, "on_each_pair's_order": {"agree": 3, "disagree": 0, "too_close_to_tell": 3}, "mean_difference": -0.433, "mean_absolute_difference_as_percent_of_the_mean_size": 34.2, "mean_absolute_difference_in_changes_between_members_as_percent_of_their_mean_size": 19.7}, "RPBE against HSE06": {"on_each_member's_sign": {"agree": 4, "disagree": 0}, "on_each_pair's_order": {"agree": 3, "disagree": 0, "too_close_to_tell": 3}, "mean_difference": 0.382, "mean_absolute_difference_as_percent_of_the_mean_size": 30.2, "mean_absolute_difference_in_changes_between_members_as_percent_of_their_mean_size": 92.4}}}]}